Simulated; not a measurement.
{"formula": "AuInSn2", "space_group": "Cmcm", "property": "orbital make-up of the electronic states", "method": {"name": "r²SCAN, with Löwdin's projections of the states", "program": "our DFT code", "known_error": "In our tests on 61 crystals, our DFT code and VASP agreed within 0.05 eV on a centre and 1 point on a share nine times in ten, but another choice of orbitals often changes a share by 10 to 60% of itself, and typically moves a centre by 0.1 eV, or by 0.3 for an early metal's d and 0.7 for a metal's p."}, "notes": ["Our DFT code projects the states on free atoms' orbitals, made orthogonal by Löwdin's method, and our own script averages over energy, so counts and shares are approximate.", "A shell's centre is the mean energy of the middle 80% of its filled states, over all its element's atoms, and its marks are the means around their 10% and 90% points. Its count includes its share of the bonds, so a formally empty shell has one too.", "Energies are from the Fermi level, and states are counted down to −12 eV, or −17 for In 5s, In 5p, Sn 5s and Sn 5p. A shell may have gaps between its marks, so its centre is a mean and needn't be a level. Weight in a distant band can pull a mark far out, and the centre too.", "Densities of states are of both spins, and are converged to about 5%, except beside narrow peaks and in dips. Those at the Fermi level are averaged over about 0.1 eV, so beside a steep edge they take in its tail.", "The rest of the states lies in shells that aren't named, such as most elements' outer s, or in no orbital, as between the atoms. Most metals' empty p shells aren't projected on, so their neighbours' counts and shares take in part of that weight.", "These states are calculated without spin–orbit coupling, which would split Au 5d, In 5p and Sn 5p.", "The remaining notes are on the crystal's structure and ground state.", "r²SCAN puts grey tin, the reference for Sn, about 0.1 eV per atom too far below white tin, the metal (against the real difference in Mehl et al., arXiv:2010.07168). So a metal's formation energy can be about 0.1 eV too high for each Sn atom, as our fit to measured intermetallics also finds, with a wide scatter. That changes its energy above the hull only where elemental Sn is a competing phase."], "structure": {"cell": {"a": 4.226, "b": 13.094, "c": 7.319}, "sites": [["Au", "4c", 0, 0.1824, 0.25], ["In", "4c", 0, 0.9681, 0.25], ["Sn", "8f", 0, 0.3525, 0.4989]], "relaxed_in": "r²SCAN", "starting_structure": "a calculated one from the Alexandria database"}, "values": {"filled_shells": {"Au 5d": {"electrons_per_atom": 9.6, "centre_eV": -5.28, "lower_mark_eV": -6.4, "upper_mark_eV": -3.9}, "In 5s": {"electrons_per_atom": 1.5, "centre_eV": -4.68, "lower_mark_eV": -8.3, "upper_mark_eV": -1.2}, "In 5p": {"electrons_per_atom": 1.6, "centre_eV": -3.96, "lower_mark_eV": -9.0, "upper_mark_eV": -0.5}, "Sn 5s": {"electrons_per_atom": 1.6, "centre_eV": -6.84, "lower_mark_eV": -9.7, "upper_mark_eV": -1.9}, "Sn 5p": {"electrons_per_atom": 2.5, "centre_eV": -3.21, "lower_mark_eV": -7.4, "upper_mark_eV": -0.6}}, "states_at_the_fermi_level_per_eV_per_atom": 0.4, "mean_states_per_eV_per_atom_in_ranges_from_the_fermi_level": {"−1.5 to 0 eV": 0.43, "−0.3 to 0 eV": 0.42, "0 to 0.3 eV": 0.4, "0 to 1.5 eV": 0.43}, "shares_at_the_fermi_level_percent": {"Sn 5p": 51, "In 5p": 20, "Sn 5s": 9, "In 5s": 8, "Au 5d": 5, "the rest": 7}, "states_at_the_fermi_level_per_eV_per_atom_of_its_element": {"Au 5d": 0.082, "In 5s": 0.12, "In 5p": 0.32, "Sn 5s": 0.074, "Sn 5p": 0.42}}, "ground_state": {"method": "r²SCAN", "program": "our DFT code", "energy_above_hull_meV_per_atom": 108, "magnetic_order": "none"}, "notes_on_the_results": {"notes": ["Within 1.5 eV of the Fermi level the density of states, per eV and atom and averaged over about 0.1 eV, is highest (0.53) at +1.15 eV. Within 1.5 eV of the Fermi level it is lowest (0.37) at +0.30 eV."]}, "run_times": {"this_property": ["Our DFT code, r²SCAN single point with density of states (8 atoms, 405 k-points, 2,304-point k-mesh for the density of states): 18 s on 16 vCPUs (AMD EPYC)."]}}